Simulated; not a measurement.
{"formula": "Bi2TeS2", "space_group": "R3m", "property": "one free layer's structure and bands, and the energy to peel it off the crystal", "method": {"name": "r²SCAN+rVV10", "program": "dft", "known_error": "In our tests its exfoliation energies lay within the wide scatter of measurements for three crystals and 35% under the one measurement for a fourth, the gaps of 11 monolayers were on average a fifth narrower than tunnelling spectra give on a substrate (which itself narrows them), and the ionisation energies of three dichalcogenides were within 0.15 eV of the usual values on a substrate, so that with the narrow gaps their affinities came out 0.4 to 0.6 eV too large, while wide-gap BN's ionisation energy was 1.5 eV too small."}, "notes": ["A layer's two faces differ, and the crystal's layers all point one way, so the free layer's energy includes that of the field across it, which the crystal lacks.", "Here k is in the reciprocal vectors of the layer's cell.", "The layer is polar, so its ionisation energies and affinities are for its lower face and then its upper one, by the heights in its structure.", "The layer's values leave out spin–orbit coupling, which can narrow a gap by up to about 1 eV, and move its edges, where they have Bi or Te states.", "The shortest contact between the crystal's layers is Te–S.", "The layer was relaxed with about 14 Å of vacuum between its images, keeping its symmetry, and wasn't tested for distortions or unstable vibrations. Its cell is converged to about 0.3% by its stress, with any steps made between relaxations in fixed cells.", "The space group and the ground state are the bulk crystal's, as are the sizes of the errors in the later notes, though their warnings about the method hold for the layer too.", "The remaining notes are on the crystal's structure and ground state.", "The ground state's two gaps alone don't show whether spin–orbit coupling has inverted the bands.", "Without spin–orbit coupling, the gap in r²SCAN+rVV10 of a compound of Pb, Bi or Po can be far wider than the real one, as it is in PbTe and Bi₂Te₃.", "With spin–orbit coupling a gap in r²SCAN+rVV10 is usually too narrow, unless the bands are inverted, so it needn't be nearer the real one than the gap without."], "caution": "Some of these results are doubtful; see the notes after them.", "values": {"exfoliation_energy_meV_per_Å2": 19.8, "exfoliation_energy_meV_per_atom": 59, "layer_band_gap_eV": 1.35, "layer_gap_is_direct": false, "layer_least_direct_gap_eV": 1.49, "layer_valence_top_at": "a point near k = (0.07, 0.05)", "layer_conduction_bottom_at": "Γ", "layer_ionisation_energy_eV": [6.55, 5.68], "layer_electron_affinity_eV": [5.2, 4.33], "layer_step_in_vacuum_level_eV": 0.87, "layer_magnetic_order": "none", "layer_thickness_between_outermost_nuclei_Å": 6.82, "layer_strain_when_freed_percent": -0.3, "layer_spacing_in_the_crystal_Å": 9.72, "shortest_contact_between_layers_Å": 3.77}, "structure": {"free_layer": {"layer_group_in_its_standard_setting": "p3m1", "cell": {"a": 4.124, "b": 4.124, "gamma": 120.0}, "columns": ["element", "x", "y", "height_Å"], "atoms": [["Bi", 0.3333, 0.6667, -2.049], ["Bi", 0.0, 0.0, 1.574], ["Te", 0.3333, 0.6667, 3.409], ["S", 0.0, 0.0, -3.409], ["S", 0.6667, 0.3333, -0.225]], "relaxed_in": "r²SCAN+rVV10"}, "bulk_crystal": {"cell": {"a": 4.135, "c": 29.172}, "sites": [["Bi", "3a", 0, 0, 0], ["Bi", "3a", 0, 0, 0.2097], ["Te", "3a", 0, 0, 0.3957], ["S", "3a", 0, 0, 0.6035], ["S", "3a", 0, 0, 0.829]], "relaxed_in": "r²SCAN+rVV10", "starting_structure": "a calculated one, made by putting other elements into a structure from the Materials Project or the Crystallography Open Database and relaxing it with the learned potential PET-OMat"}}, "ground_state": {"method": "r²SCAN+rVV10", "program": "dft", "energy_above_hull_meV_per_atom": 21, "magnetic_order": "none"}, "notes_on_the_results": {"notes": ["Where the edges lie is less sure than the gap, since other valleys may come close.", "The layer's gap in HSE06 isn't given, since that is set up only for a layer with a gap of its own whose two faces' vacuum levels differ by under 0.5 eV.", "In the DFT code's r²SCAN+rVV10, with no dipole correction, the layer's gap is 0.54 eV with spin–orbit coupling and 1.35 eV without. The gaps alone don't show whether it has inverted the bands.", "The gap with spin–orbit coupling isn't given as a value, since its run lacks a dipole correction, and the field of so polar a layer's images can change its gap."]}, "run_times": {"this_property": ["r²SCAN+rVV10 single point, 8 runs (5 atoms): from 7 s (25 k-points, cell with vacuum) to 33 s (256 k-points) on 4 vCPUs, summing to 2.3 min.", "r²SCAN+rVV10 relaxation in a fixed cell, 3 runs (5 atoms, 64 k-points, cell with vacuum): from 46 s (3 steps) to 91 s (6 steps) on 4 vCPUs (Intel Xeon), summing to 3.1 min.", "r²SCAN+rVV10 single point with band energies, 6 runs (5 atoms, 36 k-points, cell with vacuum): from 11 s (bands at 21 k-points) to 33 s (bands at 23 k-points) on 4 vCPUs, summing to 2.3 min.", "r²SCAN+rVV10+SOC single point with band energies (5 atoms, 25 k-points, bands at 10 k-points, cell with vacuum): 26 s on 4 vCPUs (AMD EPYC).", "r²SCAN+rVV10+SOC single point with band energies (5 atoms, 25 k-points, with a search for the band edges, cell with vacuum): 20 s on 16 vCPUs (AMD EPYC).", "Together these used 38 vCPU-minutes."]}}